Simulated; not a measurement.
{"formula": "ErPtF7", "space_group": "P2_1/c", "property": "elastic stiffness", "method": {"name": "r²SCAN, from the stresses under strains of about 1% with the atoms relaxed, at 0 K", "program": "our DFT code", "known_error": "In our tests of r²SCAN on semiconductors and insulators without moments, the bulk modulus was typically 6% from the measured one (167 crystals), and the shear modulus 4%, mostly too high (57)."}, "notes": ["The constants are the independent ones, in Voigt's notation, with x along a and y in the plane of a and b.", "The first three moduli are a polycrystal's, as Hill's means of Reuss's and Voigt's bounds, and they give the sound speeds and the Debye temperature. The hydrostatic bulk modulus is a single crystal's, in the limit of zero pressure. The minimum conductivity is Cahill's estimate of what vibrations alone would carry in the same solid fully disordered, at high temperature, and isn't the crystal's.", "An elastically stable crystal can still have unstable vibrations.", "With 4f held in the core, any softening from those electrons' order or their response to a strain is left out. In our tests on 19 such crystals of trivalent lanthanides, eight of them elements, the bulk modulus was typically 4% from the measured one.", "The values leave out spin–orbit coupling.", "The remaining notes are on the crystal's structure and ground state.", "Er is calculated as trivalent, with its 4f electrons held in the core, so their moment and levels are left out. Its PAW file is pslibrary's, regenerated with an added f projector that was set by agreement with VASP.", "The gap in r²SCAN is usually too narrow, but the 4f levels that are left out, above all Pr's and Tb's, can really lie inside a wide gap, and make the real one narrower still.", "With spin–orbit coupling a gap in r²SCAN is usually too narrow, so it needn't be nearer the real one than the gap without.", "The ground state's values with spin–orbit coupling are our DFT code's without it, plus the changes that VASP finds in r²SCAN, since our DFT code can't add it with our PAW files that hold 4f electrons in the core."], "caution": "Some of these results are doubtful; see the notes after them.", "structure": {"cell": {"a": 8.696, "b": 5.405, "c": 11.763, "beta": 117.58}, "sites": [["Er", "4e", 0.186, 0.2389, 0.2641], ["Pt", "4e", 0.2714, 0.7417, 0.0424], ["F", "4e", 0.0208, 0.7464, 0.9488], ["F", "4e", 0.0333, 0.5923, 0.7318], ["F", "4e", 0.2547, 0.5528, 0.1764], ["F", "4e", 0.2742, 0.0642, 0.4567], ["F", "4e", 0.2765, 0.0387, 0.1361], ["F", "4e", 0.2944, 0.563, 0.4131], ["F", "4e", 0.4779, 0.2246, 0.3598]], "relaxed_in": "r²SCAN", "starting_structure": "a calculated one from the Materials Project"}, "values": {"bulk_modulus_GPa": 61.7, "shear_modulus_GPa": 35.6, "young_modulus_GPa": 89.7, "poisson_ratio": 0.26, "elastically_stable": true, "elastic_constants_GPa": {"C11": 108, "C12": 31.5, "C13": 53.9, "C22": 77.7, "C23": 52.4, "C33": 116, "C44": 58.5, "C55": 53.9, "C66": 42.8, "C15": 24.3, "C25": -20.1, "C35": -2.5, "C46": -22.4}, "density_g_per_cm3": 6.71, "hydrostatic_bulk_modulus_GPa": 59.3, "bulk_modulus_bounds_GPa": [59.3, 64.2], "shear_modulus_bounds_GPa": [29.3, 42.0], "universal_anisotropy_index": 2.3, "bulk_over_shear_modulus": 1.73, "young_moduli_along_x_y_z_GPa": [65.7, 43.7, 69.5], "linear_compressibilities_along_x_y_z_per_TPa": [5.11, 10.0, 1.76], "longitudinal_sound_speed_km_per_s": 4.03, "transverse_sound_speed_km_per_s": 2.3, "mean_sound_speed_km_per_s": 2.56, "debye_temperature_K": 319, "minimum_lattice_thermal_conductivity_W_per_m_K": 0.84}, "ground_state": {"method": "r²SCAN", "program": "our DFT code", "energy_above_hull_meV_per_atom": 0, "magnetic_order_without_4f_moments": "none"}, "notes_on_the_results": {"notes": ["The crystal is so anisotropic that its polycrystal's shear modulus, and what follows from that, is only a rough guide.", "The remaining notes are on the crystal's structure and ground state.", "The ground state's band edges weren't searched for again with spin–orbit coupling, so its gap with that may be too wide."]}, "run_times": {"this_property": ["Our DFT code, r²SCAN relaxation in a fixed cell for the elastic constants, 9 runs (36 atoms, 36 k-points): from 26 s (3 steps) to 75 s (5 steps) on 16 vCPUs, summing to 7.6 min."]}}